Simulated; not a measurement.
{"formula": "Mn2Al9", "space_group": "P2_1/c", "property": "electric field gradients and quadrupole couplings", "method": {"name": "r²SCAN", "program": "dft", "known_error": "In our tests on 74 crystals, none a known magnet or with a U, 83 quadrupole couplings lay typically 10% from the measured ones, but small ones can be far off, and in four salts with nearly degenerate d orbitals Fe's Mössbauer splittings were mostly 1.6 to 3 times too large."}, "notes": ["The gradients are for atoms at rest. Vzz is the tensor's principal value of largest size. A coupling is the size of eQVzz/h, for the isotope's tabulated quadrupole moment Q (Stone, IAEA, INDC(NDS)-0833, 2021). A site's number counts its element's sites in the structure's order.", "The gradients are those of the magnetic state, whose order, uneven filling of the orbitals or slight distortion can give a site a gradient or an asymmetry that the structure's symmetry forbids. Where it makes a site's atoms differ, the largest is given. An NQR line leaves out the hyperfine field of that order, which would split it.", "The remaining notes are on the crystal's structure and ground state.", "r²SCAN can give a metal moments that are too large, or that the real one lacks, and can choose the wrong order."], "caution": "Some of these results are doubtful; see the notes after them.", "values": {"sites": {"Mn": {"Vzz_1e21_V_per_m2": 2.37, "asymmetry": 0.66, "isotope": "55Mn", "quadrupole_coupling_size_MHz": 19.0, "highest_NQR_line_MHz": 5.31}, "Al1": {"Vzz_1e21_V_per_m2": -4.83, "asymmetry": 0.34, "Vzz_axis": "towards a neighbouring Mn", "isotope": "27Al", "quadrupole_coupling_size_MHz": 17.1, "highest_NQR_line_MHz": 5.02}, "Al2": {"Vzz_1e21_V_per_m2": -3.23, "asymmetry": 0.12, "Vzz_axis": "at 23° to its shortest bond (to Mn)", "isotope": "27Al", "quadrupole_coupling_size_MHz": 11.4, "highest_NQR_line_MHz": 3.42}, "Al3": {"Vzz_1e21_V_per_m2": -2.94, "asymmetry": 0.94, "Vzz_axis": "at 15° to its shortest bond (to Mn)", "isotope": "27Al", "quadrupole_coupling_size_MHz": 10.4, "highest_NQR_line_MHz": 2.79}, "Al4": {"Vzz_1e21_V_per_m2": 2.97, "asymmetry": 0.18, "Vzz_axis": "at 87° to its shortest bond (to Mn)", "isotope": "27Al", "quadrupole_coupling_size_MHz": 10.5, "highest_NQR_line_MHz": 3.14}, "Al5": {"Vzz_1e21_V_per_m2": -2.59, "asymmetry": 0.33, "Vzz_axis": "towards a neighbouring Mn", "isotope": "27Al", "quadrupole_coupling_size_MHz": 9.17, "highest_NQR_line_MHz": 2.69}}}, "structure": {"cell": {"a": 6.347, "b": 6.541, "c": 8.338, "beta": 101.89}, "sites": [["Mn", "4e", 0.2881, 0.1106, 0.8746], ["Al", "2a", 0, 0, 0], ["Al", "4e", 0.0662, 0.6977, 0.2227], ["Al", "4e", 0.2145, 0.1123, 0.5633], ["Al", "4e", 0.3626, 0.7459, 0.4909], ["Al", "4e", 0.3925, 0.0568, 0.2327]], "relaxed_in": "r²SCAN", "starting_structure": "a guess, made by putting other elements into another crystal's structure, and relaxing or resizing it with learned potentials"}, "ground_state": {"method": "r²SCAN", "program": "dft", "energy_above_hull_meV_per_atom": 97, "magnetic_order": "antiferromagnetic"}, "notes_on_the_results": {"notes": ["By Löwdin's projections, Al1's p orbital along the axis of Vzz holds 0.86 electrons, and the two across it 0.66 each on average; Al2's p orbital along the axis of Vzz holds 0.82 electrons, and the two across it 0.65 each on average; Al4's p orbital along the axis of Vzz holds 0.61 electrons, and the two across it 0.77 each on average. These counts move charge from anions to cations, so they compare only between sites with like neighbours, and to about 0.03 electron. In our tests such counts followed large changes of a gradient, but not always those of about 10%.", "At Mn, a coarser mesh of k-points may change the gradient by up to a quarter, or by 0.04 × 10²¹ V/m² where it is small.", "Where the asymmetry is near 1, Vzz's sign and axis say little.", "The remaining notes are on the crystal's structure and ground state.", "The crystal's relaxation moved far from the starting structure."]}, "run_times": {"this_property": ["r²SCAN single point with electric field gradients, 2 runs (22 atoms, spin-polarised): 2.2 min (280 k-points) and 2.7 min (550 k-points) on 16 vCPUs (AMD EPYC).", "r²SCAN single point (22 atoms, 280 k-points, spin-polarised): 1.8 min on 16 vCPUs (AMD EPYC).", "Together these used 1.8 vCPU-hours."]}}